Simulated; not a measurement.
{"formula": "CaYPt2", "space_group": "Amm2", "property": "orbital make-up of the electronic states", "method": {"name": "r²SCAN, with Löwdin's projections of the states", "program": "our DFT code", "known_error": "In our tests on 61 crystals, our DFT code and VASP agreed within 0.05 eV on a centre and 1 point on a share nine times in ten, but another choice of orbitals often changes a share by 10 to 60% of itself, and typically moves a centre by 0.1 eV, or by 0.3 for an early metal's d and 0.7 for a metal's p."}, "notes": ["Our DFT code projects the states on free atoms' orbitals, made orthogonal by Löwdin's method, and our own script averages over energy, so counts and shares are approximate.", "A shell's centre is the mean energy of the middle 80% of its filled states, over all its element's atoms, and its marks are the means around their 10% and 90% points. Its count includes its share of the bonds, so a formally empty shell has one too.", "Energies are from the Fermi level, and states are counted down to −12 eV, or −17 for Y 4d. A shell may have gaps between its marks, so its centre is a mean and needn't be a level. Weight in a distant band can pull a mark far out, and the centre too.", "Densities of states are of both spins, and are converged to about 5%, except beside narrow peaks and in dips. Those at the Fermi level are averaged over about 0.1 eV, so beside a steep edge they take in its tail.", "The rest of the states lies in shells that aren't named, such as most elements' outer s, or in no orbital, as between the atoms. Most metals' empty p shells aren't projected on, so their neighbours' counts and shares take in part of that weight.", "The empty d shell of Ca is projected on for the shares, and not for the counts.", "The d shells of Ca and Y are wide enough to take in part of the neighbours' states, so their weight in the filled states and at the Fermi level can be too high.", "These states are calculated without spin–orbit coupling, which would split Pt 5d."], "caution": "The crystal's structure or ground state is in some doubt; see the notes after the results.", "structure": {"cell": {"a": 4.361, "b": 3.857, "c": 10.636}, "sites": [["Ca", "2a", 0, 0, 0], ["Y", "2b", 0.5, 0, 0.2817], ["Pt", "2a", 0, 0, 0.7249], ["Pt", "2b", 0.5, 0, 0.5605]], "relaxed_in": "r²SCAN", "starting_structure": "a calculated one from the Alexandria database"}, "values": {"filled_shells": {"Y 4d": {"electrons_per_atom": 1.9, "centre_eV": -2.88, "lower_mark_eV": -4.8, "upper_mark_eV": -0.6}, "Pt 5d": {"electrons_per_atom": 9.3, "centre_eV": -3.16, "lower_mark_eV": -4.4, "upper_mark_eV": -1.9}}, "states_at_the_fermi_level_per_eV_per_atom": 0.42, "mean_states_per_eV_per_atom_in_ranges_from_the_fermi_level": {"−1.5 to 0 eV": 0.25, "−0.3 to 0 eV": 0.35, "0 to 0.3 eV": 0.5, "0 to 1.5 eV": 0.65}, "shares_at_the_fermi_level_percent": {"Y 4d": 34, "Ca 3d": 14, "Pt 5d": 13, "the rest": 39}, "states_at_the_fermi_level_per_eV_per_atom_of_its_element": {"Ca 3d": 0.23, "Y 4d": 0.57, "Pt 5d": 0.11}}, "ground_state": {"method": "r²SCAN", "program": "our DFT code", "energy_above_hull_meV_per_atom": 20, "magnetic_order": "none"}, "notes_on_the_results": {"notes": ["Within 1.5 eV of the Fermi level the density of states, per eV and atom and averaged over about 0.1 eV, is highest (0.87) at the lower end of that range. Within 1.5 eV of the Fermi level it is lowest (0.035) at −1.10 eV.", "The remaining notes are on the crystal's structure and ground state.", "The crystal lies 20 meV per atom above another structure of this formula, one built by analogy with a form of LuYPt₂, in space group Pmn2_1."]}, "run_times": {"this_property": ["Our DFT code, r²SCAN single point with density of states, 2 runs (4 atoms, 800 k-points, 4,860-point k-mesh for the density of states): 28 to 42 s each on 16 vCPUs (Intel Xeon).", "Of these, the runs added for the analysis of the shells (methods run: r²SCAN) used 11 vCPU-minutes.", "Of these, the runs added for the analysis of the Fermi level (methods run: r²SCAN) used 7.5 vCPU-minutes.", "A calculation may also rest on runs that weren't added for it."]}}